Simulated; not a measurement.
{"formula": "Ca3La4O9", "space_group": "R3", "property": "piezoelectric response", "method": {"name": "r²SCAN, from the Berry phases and stresses of strained cells, the Born charges and the vibrations at Γ, at 0 K", "program": "dft", "known_error": "In our tests of r²SCAN on three crystals like wurtzite, d₃₃ was 2 to 20% from the measured one, and a soft crystal's coefficients, or those whose electrons' and atoms' parts largely cancel, can be much further off."}, "notes": ["The remaining notes are on the crystal's structure and ground state.", "The gap in r²SCAN is typically 20 to 30% too narrow, by our tests."], "caution": "The crystal's structure or ground state is in some doubt; see the notes after the results.", "values": {"largest_longitudinal_e_C_per_m2": null, "largest_longitudinal_d_pC_per_N": null, "largest_shear_d_pC_per_N": null, "size_of_hydrostatic_d_pC_per_N": null, "largest_longitudinal_g_mV_m_per_N": null, "largest_thickness_coupling_k2_percent": null, "largest_shear_thickness_coupling_k2_percent": null, "largest_clamped_film_e31f_C_per_m2": null, "largest_harvesting_figure_GPa": null, "e_C_per_m2": null, "d_pC_per_N": null}, "structure": {"cell": {"a": 6.029, "c": 26.612}, "sites": [["Ca", "3a", 0, 0, 0], ["Ca", "3a", 0, 0, 0.1808], ["Ca", "3a", 0, 0, 0.5635], ["La", "3a", 0, 0, 0.3064], ["La", "3a", 0, 0, 0.4365], ["La", "3a", 0, 0, 0.7376], ["La", "3a", 0, 0, 0.8722], ["O", "9b", 0.0229, 0.6668, 0.036], ["O", "9b", 0.0269, 0.3381, 0.9225], ["O", "9b", 0.0233, 0.6948, 0.4857]], "relaxed_in": "r²SCAN", "starting_structure": "a guess, made by putting other elements into a known structure and scaling its cell"}, "ground_state": {"method": "r²SCAN", "program": "dft", "energy_above_hull_meV_per_atom": 186, "magnetic_order": "none"}, "notes_on_the_results": {"notes": ["No reliable coefficients were found. A vibration at Γ is imaginary, at 83i cm⁻¹, so in r²SCAN the crystal would distort, unless zero-point motion or heat holds it. The response to a strain is given only at a minimum. That vibration's kinetic energy is 81% O and 13% Ca.", "The remaining notes are on the crystal's structure and ground state.", "The crystal's relaxation moved far from the starting structure."]}, "run_times": {"this_property": ["r²SCAN DFPT Γ-point phonons, permittivity and Born charges with their ground state (16 atoms, 32 k-points, further k-points of its own for the field's response): 35 s on 16 vCPUs (AMD EPYC)."]}}